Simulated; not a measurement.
{"formula": "Ta2C", "space_group": "Pnma", "property": "phonon spectrum", "method": {"name": "harmonic phonons by finite displacements in r²SCAN", "program": "The DFT code for the forces and phonopy 4.13 for the interpolation, with our own scripts for the force constants and sums", "known_error": "In our tests on crystals that r²SCAN makes metals without moments, the entropy at 298 K was typically 2% from the measured one and at worst 13% too low (13 crystals), the highest optical frequency at Γ, without any longitudinal shift, typically 4% and at worst 14% (14), and the zone's boundary wasn't tested."}, "notes": ["The force constants are from frozen waves at 10 distinct wavevectors, on a superlattice that is at least 11 Å across.", "The electrons are smeared by 0.15 eV, which weakens any anomaly that comes from the Fermi surface.", "The sums over the modes are given whether or not the crystal survives to each temperature, and leave out anharmonicity, thermal expansion and the electrons' part.", "The k-points can move a metal's low modes far: in our tests a denser mesh raised one by half in one metal, and made a large imaginary one real in another.", "An instability that the Fermi surface causes between the calculated wavevectors could be missed, as could a weak one to a uniform strain.", "The Debye temperature is that of a Debye spectrum with the same mean frequency, and can lie far from the usual one, which rests on the sound waves.", "The dispersion's lines are in the reciprocal axes of the conventional cell, and run from Γ up to the wave that doubles the primitive cell. A point with * is interpolated, which is least sure for the lowest branches, and can make a real mode imaginary.", "Wavevectors q are in the reciprocal axes of the conventional cell.", "The values leave out spin–orbit coupling."], "values": {"has_imaginary_modes": false, "highest_frequency_cm-1": 720, "optical_frequencies_at_gamma_cm-1": [85, 91, 96, 98, 132, 140, 140, 142, 142, 146, 148, 148, 150, 159, 175, 180, 188, 192, 208, 221, 228, 600, 601, 611, 623, 639, 640, 652, 669, 675, 683, 686, 699], "frequencies_at_zone_boundary_cm-1": {"q = (1/2, 0, 0)": [48, 48, 51, 51, 85, 85, 124, 124, 127, 127, 136, 136, 145, 145, 160, 160, 173, 173, 181, 181, 206, 206, 222, 222, 602, 602, 616, 616, 639, 639, 662, 662, 677, 677, 695, 695], "q = (1/2, 0, 1/2)": [79, 79, 103, 103, 114, 114, 122, 122, 136, 136, 142, 142, 149, 149, 150, 150, 158, 158, 182, 182, 201, 201, 214, 214, 610, 610, 619, 619, 645, 645, 658, 658, 686, 686, 699, 699], "q = (0, 0, 1/2)": [80, 80, 103, 103, 115, 115, 128, 128, 134, 134, 139, 139, 143, 143, 152, 152, 162, 162, 180, 180, 196, 196, 217, 217, 607, 607, 622, 622, 643, 643, 660, 660, 685, 685, 700, 700], "q = (0, 1/2, 0)": [128, 128, 133, 133, 147, 147, 152, 152, 163, 163, 163, 163, 177, 177, 179, 179, 186, 186, 188, 188, 206, 206, 220, 220, 617, 617, 619, 619, 649, 649, 658, 658, 716, 716, 720, 720], "q = (0, 1/2, 1/2)": [129, 129, 131, 131, 150, 150, 151, 151, 158, 158, 160, 160, 177, 177, 178, 178, 180, 180, 189, 189, 213, 213, 215, 215, 618, 618, 619, 619, 652, 652, 655, 655, 714, 714, 719, 719], "q = (1/2, 1/2, 0)": [130, 130, 130, 130, 150, 150, 150, 150, 164, 164, 164, 164, 177, 177, 177, 177, 186, 186, 186, 186, 213, 213, 213, 213, 618, 618, 618, 618, 653, 653, 653, 653, 718, 718, 718, 718], "q = (1/2, 1/2, 1/2)": [130, 130, 130, 130, 150, 150, 150, 150, 160, 160, 160, 160, 173, 173, 173, 173, 188, 188, 188, 188, 214, 214, 214, 214, 618, 618, 618, 618, 654, 654, 654, 654, 717, 717, 717, 717]}, "dispersion_cm-1": {"(ζ, 0, 0)": {"ζ = 0": [0, 0, 0, 85, 91, 96, 98, 132, 140, 140, 142, 142, 146, 148, 148, 150, 159, 175, 180, 188, 192, 208, 221, 228, 600, 601, 611, 623, 639, 640, 652, 669, 675, 683, 686, 699], "ζ = 1/4*": [24, 26, 44, 70, 73, 110, 111, 120, 132, 135, 139, 140, 144, 144, 152, 163, 169, 172, 178, 186, 198, 208, 221, 226, 601, 601, 613, 621, 639, 640, 655, 668, 676, 680, 690, 698], "ζ = 1/2": [48, 48, 51, 51, 85, 85, 124, 124, 127, 127, 136, 136, 145, 145, 160, 160, 173, 173, 181, 181, 206, 206, 222, 222, 602, 602, 616, 616, 639, 639, 662, 662, 677, 677, 695, 695]}, "(0, ζ, 0)": {"ζ = 0": [0, 0, 0, 85, 91, 96, 98, 132, 140, 140, 142, 142, 146, 148, 148, 150, 159, 175, 180, 188, 192, 208, 221, 228, 600, 601, 611, 623, 639, 640, 652, 669, 675, 683, 686, 699], "ζ = 1/4*": [81, 81, 111, 115, 119, 123, 132, 149, 150, 151, 152, 155, 156, 163, 171, 172, 177, 178, 178, 183, 190, 198, 214, 216, 608, 609, 621, 623, 647, 655, 655, 679, 684, 687, 695, 701], "ζ = 1/2": [128, 128, 133, 133, 147, 147, 152, 152, 163, 163, 163, 163, 177, 177, 179, 179, 186, 186, 188, 188, 206, 206, 220, 220, 617, 617, 619, 619, 649, 649, 658, 658, 716, 716, 720, 720]}, "(0, 0, ζ)": {"ζ = 0": [0, 0, 0, 85, 91, 96, 98, 132, 140, 140, 142, 142, 146, 148, 148, 150, 159, 175, 180, 188, 192, 208, 221, 228, 600, 601, 611, 623, 639, 640, 652, 669, 675, 683, 686, 699], "ζ = 1/4*": [50, 58, 86, 96, 104, 105, 111, 129, 130, 132, 138, 142, 145, 146, 151, 156, 163, 164, 174, 185, 203, 204, 214, 225, 603, 610, 611, 623, 641, 641, 656, 665, 679, 686, 690, 701], "ζ = 1/2": [80, 80, 103, 103, 115, 115, 128, 128, 134, 134, 139, 139, 143, 143, 152, 152, 162, 162, 180, 180, 196, 196, 217, 217, 607, 607, 622, 622, 643, 643, 660, 660, 685, 685, 700, 700]}}, "density_of_states": {"bin_width_cm-1": 40, "percent_of_modes": [0, 2, 7, 27, 21, 9, 0, 0, 0, 0, 0, 0, 0, 0, 0, 11, 12, 10]}, "mean_frequency_cm-1": 323, "mean_frequency_by_element_cm-1": {"Ta": 161, "C": 647}, "debye_temperature_of_the_mean_frequency_K": 619, "widest_gap_cm-1": 372, "branch_groups": [{"branches": 24, "range_cm-1": [0, 228], "kinetic_energy_percent": {"Ta": 99}}, {"branches": 4, "range_cm-1": [600, 627], "kinetic_energy_percent": {"C": 98}}, {"branches": 8, "range_cm-1": [639, 720], "kinetic_energy_percent": {"C": 98}}], "zero_point_energy_meV_per_atom": 60.0, "vibrational_free_energy_meV_per_atom": {"50 K": 60, "100 K": 58, "200 K": 45, "298 K": 25, "600 K": -76, "1000 K": -265}, "vibrational_entropy_J_per_K_mol_atoms": {"50 K": 1.5, "100 K": 6.9, "200 K": 16.6, "298 K": 23.8, "600 K": 39.0, "1000 K": 51.2}, "isochoric_heat_capacity_J_per_K_mol_atoms": {"50 K": 4.3, "100 K": 11.1, "200 K": 16.6, "298 K": 19.7, "600 K": 23.2, "1000 K": 24.3}, "isochoric_specific_heat_at_298_K_J_per_g_K": 0.158, "mean_on_site_force_constant_N_per_m": {"Ta": 312, "C": 301}, "rms_displacement_along_one_axis_at_298_K_Å": {"Ta": 0.047, "C": 0.057}, "rms_displacement_along_one_axis_at_0_K_Å": {"Ta": 0.025, "C": 0.048}, "rms_displacement_by_axis_at_298_K_Å": {"Ta": {"a": 0.046, "b": 0.049, "c": 0.046}, "C": {"a": 0.056, "b": 0.056, "c": 0.059}}}, "measured": ["Measured on Ta2C (P-3m1): heat capacity 20.32 J/(K·mol of atoms) (298.15 K).", "Measured on Ta2C (hexagonal, P-3m1): heat capacity 60.9 J/(mol K) (298 K).", "Measured on Ta2C (P-3m1): heat capacity 60.95 J/(mol K), or 20.32 J/(K·mol of atoms) (298.15 K).", "Measured on Ta2C (hexagonal, P-3m1): standard entropy 83.7 J/(mol K) (298 K).", "Measured on Ta2C (P-3m1): standard entropy 83.3 J/(mol K) (298 K)."], "structure": {"cell": {"a": 10.912, "b": 3.072, "c": 4.934}, "sites": [["Ta", "4c", 0.0456, 0.25, 0.2501], ["Ta", "4c", 0.2043, 0.25, 0.7357], ["C", "4c", 0.3772, 0.25, 0.4908]], "relaxed_in": "r²SCAN", "starting_structure": "a calculated one from the Alexandria database"}, "ground_state": {"method": "r²SCAN", "program": "dft", "energy_above_hull_meV_per_atom": 10, "magnetic_order": "none"}, "notes_on_the_results": {"notes": ["The zone's boundary is listed only where a wave doubles the cell. The softest mode there has 97% of its kinetic energy on Ta, and moves the atoms mostly along b.", "The remaining notes are on the crystal's structure and ground state.", "The crystal lies 10 meV per atom above another structure of this formula, a measured one (COD 8101059) in space group P-3m1."]}, "run_times": {"this_property": ["r²SCAN single point, 69 runs: from 20 s (12 atoms, 768 k-points) to 3.3 min (48 atoms, 192 k-points) on 16 vCPUs, summing to 1.8 h.", "phonopy, phonon spectrum and thermal properties from given force constants (12 atoms): 2 s on 4 vCPUs (AMD EPYC).", "phonopy, phonon density of states from given force constants (12 atoms): 2 s on 4 vCPUs (AMD EPYC).", "phonopy, phonon dispersion from given force constants (12 atoms): 1 s on 4 vCPUs (AMD EPYC).", "Together these used 28 vCPU-hours."]}}